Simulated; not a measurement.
{"formula": "RbKNpBr6", "space_group": "P-31c", "property": "Bader charges", "method": {"name": "r²SCAN+U (U = 1 eV on Np), with Bader's analysis of the density", "program": "our DFT code", "known_error": "In our tests on over 100 crystals, our DFT code's and VASP's mean charges of an element differed by 0.01 e in the median, and by about 0.3 e at most, in perchlorates, where our DFT code's match a calculation with all the electrons."}, "notes": ["A Bader charge is not an oxidation state: in a salt it's usually smaller, and in an alloy it also counts how the atoms share the space.", "Our own script averages the atoms' charges, and gives any maximum of the density on a bond between two like atoms of a non-metal or metalloid to those atoms.", "The values leave out spin–orbit coupling.", "The remaining notes are on the crystal's structure and ground state.", "The ground state's moments on neptunium are the spins alone, without the orbital moments that spin–orbit coupling brings. The real moments on neptunium, and their order, may be quite different, or they may vanish.", "With spin–orbit coupling a gap in r²SCAN+U is usually too narrow, so it needn't be nearer the real one than the gap without.", "r²SCAN+U can choose the wrong magnetic order, or give one to a crystal that really has none."], "caution": "The crystal's structure or ground state is in some doubt; see the notes after the results.", "structure": {"cell": {"a": 8.069, "c": 13.509}, "sites": [["Rb", "2b", 0, 0, 0], ["K", "2c", "1/3", "2/3", 0.25], ["Np", "2d", "2/3", "1/3", 0.25], ["Br", "12i", 0.048, 0.3895, 0.6315]], "relaxed_in": "r²SCAN+U (U = 1 eV on Np)", "starting_structure": "a calculated one from the Alexandria database"}, "values": {"mean_charges_e": {"Rb": 0.88, "K": 0.86, "Np": 2.19, "Br": -0.66}, "mean_basin_volumes_Å3": {"Rb": 30.5, "K": 22.8, "Np": 19.6, "Br": 44.8}}, "ground_state": {"method": "r²SCAN+U", "program": "our DFT code", "energy_above_hull_meV_per_atom": 29, "magnetic_order": "ferromagnetic", "kind_of_order_is_decided_in_this_method": false}, "notes_on_the_results": {"notes": ["The basins leave out 10% of the cell, where the density is under 0.001 electrons per bohr³.", "The remaining notes are on the crystal's structure and ground state.", "The magnetic order is undecided, since the lowest states are too close to rank with confidence. The spins lie 8.1 Å or more apart and hardly couple, so they would be paramagnetic at all but the lowest temperatures.", "The gap depends on the order: in r²SCAN+U and on the same k-points, another state, with opposed spins and no net moment, has a gap that is 0.12 eV wider."]}, "run_times": {"this_property": ["Our DFT code, r²SCAN+U single point with Bader charges (18 atoms, 75 k-points, spin-polarised): 44 s on 16 vCPUs (Intel Xeon)."]}}